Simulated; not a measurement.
{"molecule": "GaCl(PH3)", "what": "The cross section and rate for the ionisation of chloro(phosphine)gallium by electrons, with its polarisability, in the gas", "formula": "H3ClGaP", "ligands": {"PH3": "phosphine"}, "about": "Each species is calculated as one molecule in vacuum, in its lowest form found. Molecules are chosen to fill series, and some have never been made.", "series": ["The ions of MCl(PH3), in the gas", "The ions of Ga(PH3)X, in the gas", "The ions of GaClL (L neutral), in the gas", "The ions of GaClₙ(PH3), in the gas"], "method": {"structure": "The lowest form found of the neutral, a singlet, from starts that the learned potential OrbMol-v2 proposed. It was relaxed in ωB97X-D3(BJ), in PySCF.", "cross_section": "The binary-encounter-Bethe (BEB) model of Kim and Rudd (Phys. Rev. A 50, 3954), a formula with no fitted constant, on the binding and kinetic energies of Hartree–Fock orbitals from PySCF 2.15.1. Those are in def2-TZVP. The level with the largest share (97%) of the orbital that ωB97X-D3(BJ)'s ion lacks is moved to ωB97M-V's vertical ionisation energy, as is any that lies above that, and the others keep Hartree–Fock's energies, which are often too deep. The rates depend strongly on those levels, so they're rougher than the peak. It's the total over all the ions that a collision gives, but leaves out excitation followed by autoionisation. Orbitals of like energies are listed together. Atoms beyond Ne have that basis uncontracted, and SBKJC core potentials, after Huo and Kim (Chem. Phys. Lett. 319, 576). Ionisation from those cores is left out.", "on_G₀W₀'s_levels": "The same sum, on ωB97X-D3(BJ)'s orbitals in that basis, with their binding energies from PySCF's G₀W₀ (density-fitted, by analytic continuation), and with no level moved. Each estimates a band of the photoelectron spectrum, without spin–orbit coupling, though beyond about 20 eV a real band often breaks up into satellites. Levels that DFT puts deeper than 40 eV only keep DFT's energies, and are marked so. A level's make-up is Löwdin's, in the free atoms' orbitals.", "dipole_and_polarisability": "ωB97M-V without its VV10 term, in PySCF, with all electrons in x2c-TZVPPall and diffuse functions. The polarisability is the electronic part alone, from the dipole in small static fields."}, "checks_against_measurements": ["On 13 measured peak cross sections of main-group molecules (etchants, CO2 and halides of Si, Ga, Ge and Sn), BEB on Hartree–Fock's levels is off by a mean of 1.54 Å² (20.6%), and it misses the limits that were set beforehand (20% in values, 50% in their differences, and 85% of those with the right sign). Its mean signed error is -9.8%, and its largest is 3.71 Å². Its differences between related molecules are 38% off, and 10 of the 11 that are clearly not zero have the right sign. On those 13, BEB on G₀W₀'s levels is off by 22.7%, and misses the limits too. On 7 more (alcohols, oxides of nitrogen and C2H2), which are too few to judge, the two are off by 12.5% and 20.6%, or 16.1% and 19.5% with a rough value for SiMe4.", "The rates, and the cross sections away from the peak, aren't checked.", "On 240 measured photoelectron bands up to 20 eV, of 50 small closed-shell molecules with no metal (matched in order), G₀W₀ is off by a mean of 0.24 eV (1.6%) and at most 1.0 eV, which passes the limit of 3% that was set beforehand. On 58 measured first bands of closed shells, many with heavy atoms, G₀W₀ is off by a mean of 0.15 eV (1.3%) and at most 0.5 eV, which passes the limit of 3% that was set beforehand. Radicals' aren't checked.", "On 16 measured polarisabilities (of hydrides, halides, three metallocenes and OsO4), ωB97M-V is off by a mean of 0.31 Å³ (3.6%), which passes the limit of 6% that was set beforehand, as do its trends. It had no case like this one, so this counts as unchecked."], "vertical_ionisation_energy_eV": {"ωB97M-V": 9.15, "PBE0-D3(BJ)": 8.94, "r²SCAN-D4": 8.88, "B2GP-PLYP-D3(BJ)": 9.06, "CCSD(T)": 9.24}, "Hartree–Fock_orbitals_[binding_eV,kinetic_eV,electrons]": [[8.9, 20.5, 2, "moved to the ionisation energy"], [11.0, 19.6, 2], [11.7, 22.5, 2], [12.0, 20.5, 2], [14.5, 20.1, 2], [14.9, 16.7, 4], [23.8, 10.2, 2], [28.0, 26.5, 2], [32.0, 350.4, 10], [123.2, 166.7, 6], [179.2, 88.7, 2]], "BEB_cross_section_Å²": {"10 eV": 0.179, "12 eV": 0.776, "15 eV": 2.41, "20 eV": 5.37, "30 eV": 8.83, "50 eV": 11.2, "70 eV": 11.4, "100 eV": 10.7, "200 eV": 8.23, "500 eV": 4.82, "1000 eV": 2.96}, "its_peak": {"eV": 64, "Å²": 11.4}, "BEB_rate_coefficient_for_Maxwellian_electrons_m³_per_s": {"kT = 2 eV": {"value": 4.4e-16, "with_the_methods'_highest_and_lowest_ionisation_energies": [4.2e-16, 4.9e-16]}, "kT = 3 eV": {"value": 3.3e-15, "with_the_methods'_highest_and_lowest_ionisation_energies": [3.2e-15, 3.5e-15]}, "kT = 5 eV": {"value": 1.9e-14, "with_the_methods'_highest_and_lowest_ionisation_energies": [1.9e-14, 2e-14]}, "kT = 10 eV": {"value": 9.2e-14, "with_the_methods'_highest_and_lowest_ionisation_energies": [9.1e-14, 9.4e-14]}}, "on_G₀W₀'s_levels": {"G₀W₀_levels_[binding_eV,kinetic_eV,electrons,make-up]": [[9.1, 22.8, 2, "43% Ga 4s, 26% Cl 3p"], [10.5, 21.9, 2, "58% Cl 3p, 27% P 3p"], [11.0, 23.0, 2, "94% Cl 3p"], [11.4, 20.0, 2, "53% Cl 3p, 29% P 3p"], [13.9, 18.8, 2, "29% H 1s, 26% P 3p"], [14.1, 18.4, 2, "26% P 3p, 24% Cl 3p"], [14.2, 16.6, 2, "50% H 1s, 46% P 3p"], [21.3, 10.6, 2, "57% P 3s, 38% H 1s"], [23.8, 111.2, 2, "64% Cl 3s, 26% Ga 3d"], [26.1, 256.8, 2, "73% Ga 3d, 23% Cl 3s"], [26.4, 354.9, 8, "100% Ga 3d"], [105.2, 165.6, 6, "100% Ga 3p", "DFT's"], [156.1, 87.9, 2, "100% Ga 3s", "DFT's"]], "BEB_cross_section_Å²": {"10 eV": 0.172, "12 eV": 1.01, "15 eV": 2.9, "20 eV": 6.03, "30 eV": 9.75, "50 eV": 12.2, "70 eV": 12.3, "100 eV": 11.6, "200 eV": 8.9, "500 eV": 5.25, "1000 eV": 3.24}, "its_peak": {"eV": 62, "Å²": 12.4}, "BEB_rate_coefficient_for_Maxwellian_electrons_m³_per_s": {"kT = 2 eV": 5.1e-16, "kT = 3 eV": 3.8e-15, "kT = 5 eV": 2.2e-14, "kT = 10 eV": 1e-13}, "agreement": "Its first level, at 9.14 eV, is within 1% of ωB97M-V's vertical ionisation energy. Its peak is 8% above that on Hartree–Fock's levels, and its rate at kT = 3 eV is 16% above theirs."}, "in_ωB97M-V": {"dipole_moment_D": 2.79, "mean_polarisability_Å³": 12.1}, "atoms_in_ωB97X-D3(BJ)_Å": "Ga 0.000 0.000 0.000; Cl -0.859 0.782 1.931; P -0.431 3.019 -0.486; H 0.173 3.674 0.606; H -1.761 3.287 -0.104; H -0.308 4.089 -1.403", "run_times": ["ωB97X-D3(BJ) relaxations of a neutral species, with its vibrations, and its single points in four functionals and with spin–orbit coupling, and its ions at that structure, its Hartree–Fock orbitals and its dipole in small fields, in PySCF (6 atoms): 511 s on 4 vCPUs (Intel Xeon).", "ωB97X-D3(BJ) single points of a neutral and its cation, with the neutral's Hartree–Fock orbitals and G0W0 levels, in PySCF (6 atoms): 51 s on 4 vCPUs (AMD EPYC)."]}